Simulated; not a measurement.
{"formula": "Ce8Sb2S15", "space_group": "I4_1cd", "property": "a calculation that gave no result", "of": "relaxed structure and ground state", "method": {"name": "SCAN", "program": "VASP 6.6.1", "in_general": "The crystal is relaxed with density functional theory in VASP, a plane-wave PAW code, using SCAN, a meta-GGA functional, with spin. DFT starts from a learned potential's guess (PET-MAD or PET-OMat) where that lies near the starting structure, and from the starting structure too where the guess goes far. A few collinear magnetic orders are tried wherever a moment survives, and the relaxation keeps the starting symmetry unless such an order lowers it. All this is at 0 K, for perfectly ordered crystals, without zero-point energy, spin–orbit coupling, a Hubbard U or long-range dispersion forces. VASP gives the energies, forces and stresses, and our own optimiser moves the atoms and the cell, with the stress corrected for the finite cutoff."}, "notes": ["Its times may leave out other runs that it had begun."], "structure": {"relaxed_in": null, "starting_structure": "a measured one from the Crystallography Open Database", "before_relaxation": {"space_group": "I4_1cd", "cell": {"a": 15.787, "c": 19.799}, "sites": [["Ce", "16b", 0.0189, 0.1498, 0], ["Ce", "16b", 0.0196, 0.3455, 0.8804], ["Ce", "16b", 0.1383, 0.2067, 0.248], ["Ce", "16b", 0.1424, 0.3506, 0.0671], ["Sb", "16b", 0.1028, 0.2844, 0.6651], ["S", "8a", 0, 0, 0.0689], ["S", "16b", 0.0235, 0.1714, 0.3612], ["S", "16b", 0.0267, 0.3267, 0.5164], ["S", "16b", 0.0367, 0.3487, 0.1914], ["S", "16b", 0.038, 0.1475, 0.6945], ["S", "16b", 0.1569, 0.1666, 0.1011], ["S", "16b", 0.1589, 0.2464, 0.9411], ["S", "16b", 0.1606, 0.3267, 0.7778]]}}, "notes_on_the_results": {"notes": ["It was stopped before it finished."]}, "run_times": {"this_calculation": ["The learned potential PET-MAD, first guess at the structure, which DFT may not use (100 atoms): 19 s on 4 vCPUs (AMD EPYC).", "VASP, SCAN single point, unfinished (100 atoms, 4 k-points, spin-polarised, light settings): 6.0 h on 16 vCPUs (AMD EPYC).", "Together these used 96 vCPU-hours."]}}